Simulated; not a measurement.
{"material": "Pnma YF₃(010) on I4/mmm WSi₂(101)", "what": "A dielectric film's permittivity, and the inverse capacitance of its ideal interface, calculated in r²SCAN+rVV10", "check_against_measurements": "The interface capacitance from this method failed its check against measurements, so it is only an ideal, abrupt interface's and shouldn't be taken for a real device's. On six measured capacitors it did worse than guessing, being about 60 m²/F too low for two of amorphous Al₂O₃, for which sapphire stood in, and from 7 too low to 9 too high for the others. The permittivities were far better than guessing, but also missed the bars that were set beforehand: the static one through a few crystals with soft modes, and the electronic one narrowly.", "cell": {"method": "Both lattices are from r²SCAN+rVV10 in VASP, and the electrode is strained to fit the film. This is the pair's smallest fit, whose faces needn't be those that would grow. The learned potential PET-MAD, with D3's dispersion, relaxed 32 placings and chose the endings and how the two lie. r²SCAN+rVV10 in our DFT code then relaxed the stack to 0.01 eV/Å, within any symmetry that it nearly had, and with the electrode's last 3 Å held where that potential left it. The DFT runs have no spin. It wasn't searched for unstable modes, and nothing tests whether the two would react.", "film": {"bulk_lattice_lengths_A": [6.37, 6.835, 4.34], "atoms": 128, "thickness_between_outer_atoms_A": 26.5, "plane_at_the_interface_before_relaxing": "4 F"}, "electrode": {"bulk_lattice_lengths_A": [3.204, 3.204, 7.795], "atoms": 48, "thickness_between_outer_atoms_A": 10.6, "plane_at_the_interface_before_relaxing": "4 Si", "strain_in_the_plane": "+3.0% and −0.6%"}, "shortest_distance_across": "2.93 Å, from the electrode's Si to the film's F"}, "definitions": "The permittivity is along the film's normal. For a film of thickness t, 1/C per area is t/(ε ε₀) plus this one interface's inverse capacitance, and a capacitor's other interface adds its own. t counts from where the film would begin if all its atoms had the density of its middle, and each Å by which that plane is moved into the film adds 11.29/ε m²/F. A negative value only means that the film acts thinner than t. The added oxide thickness is the same quantity in Å of SiO₂. The electrode's imperfect screening is included. A small part of that, the Fermi level's rise within its bands, was worked out from its levels outside the program. Here t counts from 2.07 Å above the electrode's highest atom. Our DFT code's own output counts t from the input's dielectric_boundary, midway between the two sides, and lacks that small part, so it prints another value.", "with_relaxed_ions": {"method": "r²SCAN+rVV10, on 4×3 k-points with 0.15 eV of Gaussian smearing. A charged sheet over the film draws in 3×10¹² electrons per cm², and the values come from a straight line through the potential's change in the film. The ions relax in its field, at 0 K, with the film free along its normal and in shear but clamped in its plane. Constant forces cancel those that the first relaxation left.", "program": "Our DFT code (PAW, 500 eV)", "known_error": "The permittivity was a median of 4% from measurements at room temperature, on 39 crystals, but four of the five measured above 30 came out 18 to 110% too high. The inverse capacitance failed its check, and in trials on about 40 stacks a thicker film, a tighter relaxation or an electrode's finer k-mesh moved it by up to 0.8 m²/F, but for one that then fell into another structure.", "errors_from_the_lines_bend_and_any_leak_alone": {"permittivity": 0.003, "inverse_capacitance_m2_per_F": 0.006}, "static_permittivity": 8.95, "inverse_interface_capacitance_m2_per_F": 6.1, "added_oxide_thickness_A": 2.1}, "with_frozen_ions": {"method": "r²SCAN+rVV10, on 4×3 k-points with 0.15 eV of Gaussian smearing. A charged sheet over the film draws in 3×10¹² electrons per cm², and the values come from a straight line through the potential's change in the film. The ions are frozen.", "program": "Our DFT code (PAW, 500 eV)", "known_error": "The permittivity was 5% too high on average, against 36 measured crystals. This inverse capacitance wasn't compared with measurements. A k-mesh twice as fine moved it by up to 0.3 m²/F on ten electrodes. VASP repeated it within 0.5 on five of the six stacks that had a value in both codes.", "errors_from_the_lines_bend_and_any_leak_alone": {"permittivity": 0.0003, "inverse_capacitance_m2_per_F": 0.008}, "electronic_permittivity": 2.59, "inverse_interface_capacitance_m2_per_F": 8.0, "added_oxide_thickness_A": 2.8}, "bulk_crystal": {"method": "The dielectric response of the film's bulk crystal in r²SCAN+rVV10, along the film's normal, at 0 K and in a fixed cell", "program": "our DFT code", "known_error": "Against measurements, the electronic value was 5% too high on average (41 crystals). The static one was a median of 5% off (43), but up to 60% too high where a mode is soft, and over three times too high in rutile.", "pressure_at_this_lattice_GPa": 0.1, "static_permittivity": 8.93, "electronic_permittivity": 2.59}, "structure": {"about": "As relaxed above. The first 128 atoms are the film's.", "cell_in_the_plane_A": [[0.0, 6.37], [-8.679, 0.0]], "symbols": "F F Y Y F F F F F F Y Y F F F F F F Y Y F F F F F F Y Y F F F F F F Y Y F F F F F F Y Y F F F F F F Y Y F F F F F F Y Y F F F F F F Y Y F F F F F F Y Y F F F F F F Y Y F F F F F F Y Y F F F F F F Y Y F F F F F F Y Y F F F F F F Y Y F F F F F F Y Y F F F F Si W Si Si W Si Si W Si Si W Si Si W Si Si W Si Si W Si Si W Si Si W Si Si W Si Si W Si Si W Si Si W Si Si W Si Si W Si Si W Si", "positions_A": "-3.12 4.26 45.59; -2.16 1.07 45.59; -1.90 5.63 44.33; -3.37 2.44 44.33; -5.44 3.38 44.38; -4.18 0.20 44.38; -2.11 1.11 43.02; -3.17 4.30 43.02; -5.37 5.39 42.20; -4.25 2.20 42.20; -5.61 0.89 40.90; -4.01 4.08 40.90; -1.93 3.10 40.90; -3.35 6.29 40.90; -4.23 2.18 39.63; -5.39 5.37 39.63; -3.22 4.30 38.76; -2.06 1.12 38.76; -1.83 5.59 37.49; -3.45 2.41 37.49; -5.52 3.38 37.49; -4.10 0.20 37.49; -2.07 1.11 36.21; -3.22 4.30 36.21; -5.39 5.37 35.35; -4.24 2.18 35.35; -5.62 0.89 34.07; -4.00 4.07 34.07; -1.93 3.10 34.07; -3.36 6.29 34.07; -4.24 2.18 32.79; -5.39 5.37 32.79; -3.22 4.30 31.93; -2.07 1.11 31.93; -1.84 5.59 30.65; -3.45 2.41 30.65; -5.53 3.38 30.65; -4.10 0.19 30.65; -2.07 1.11 29.37; -3.22 4.30 29.37; -5.39 5.37 28.51; -4.24 2.18 28.51; -5.63 0.89 27.23; -4.01 4.07 27.23; -1.93 3.10 27.23; -3.36 6.29 27.23; -4.24 2.18 25.96; -5.40 5.37 25.96; -3.23 4.30 25.09; -2.07 1.12 25.08; -1.85 5.59 23.81; -3.45 2.41 23.81; -5.53 3.38 23.82; -4.11 0.19 23.82; -2.09 1.10 22.51; -3.21 4.28 22.51; -5.35 5.36 21.70; -4.29 2.19 21.70; -5.57 0.85 20.39; -4.08 4.04 20.37; -2.01 3.10 20.34; -3.29 6.28 20.34; -4.32 2.20 19.15; -5.33 5.40 19.15; -7.46 4.26 45.59; -6.50 1.07 45.59; -6.24 5.63 44.33; -7.71 2.44 44.33; -9.78 3.38 44.38; -8.52 0.20 44.38; -6.45 1.11 43.02; -7.51 4.30 43.02; -9.71 5.39 42.20; -8.59 2.20 42.20; -9.95 0.89 40.90; -8.35 4.08 40.90; -6.27 3.10 40.90; -7.69 6.29 40.90; -8.57 2.18 39.63; -9.73 5.37 39.63; -7.56 4.30 38.76; -6.40 1.12 38.76; -6.17 5.59 37.49; -7.79 2.41 37.49; -9.86 3.38 37.49; -8.44 0.20 37.49; -6.41 1.11 36.21; -7.56 4.30 36.21; -9.73 5.37 35.35; -8.58 2.18 35.35; -9.96 0.89 34.07; -8.34 4.07 34.07; -6.27 3.10 34.07; -7.70 6.29 34.07; -8.58 2.18 32.79; -9.73 5.37 32.79; -7.56 4.30 31.93; -6.41 1.11 31.93; -6.17 5.59 30.65; -7.79 2.41 30.65; -9.87 3.38 30.65; -8.44 0.19 30.65; -6.41 1.11 29.37; -7.56 4.30 29.37; -9.73 5.37 28.51; -8.58 2.18 28.51; -9.97 0.89 27.23; -8.35 4.07 27.23; -6.27 3.10 27.23; -7.70 6.29 27.23; -8.58 2.18 25.96; -9.74 5.37 25.96; -7.57 4.30 25.09; -6.41 1.11 25.09; -6.19 5.59 23.81; -7.79 2.41 23.81; -9.87 3.38 23.82; -8.45 0.19 23.82; -6.43 1.09 22.52; -7.55 4.28 22.51; -9.69 5.37 21.70; -8.63 2.18 21.70; -9.91 0.86 20.38; -8.42 4.05 20.39; -6.35 3.10 20.33; -7.64 6.29 20.34; -8.66 2.22 19.14; -9.66 5.40 19.14; -8.64 5.49 6.00; -6.12 5.49 6.93; -7.95 3.90 7.82; -1.16 5.49 8.81; -7.35 5.49 9.83; -0.52 3.90 10.80; -6.73 3.90 11.79; -8.58 5.49 12.75; -6.09 5.49 13.76; -7.97 3.90 14.78; -5.44 0.71 15.64; -7.24 5.49 16.59; -4.30 3.90 6.00; -1.78 3.90 6.93; -3.61 2.31 7.82; -5.50 3.90 8.81; -3.01 3.90 9.83; -4.86 2.31 10.79; -2.39 2.31 11.79; -4.24 3.90 12.75; -1.76 3.90 13.77; -3.62 2.31 14.78; -1.11 5.49 15.65; -2.93 3.90 16.61; -8.64 2.31 6.00; -6.12 2.31 6.93; -7.95 0.71 7.82; -1.16 2.31 8.81; -7.35 2.31 9.84; -0.52 0.71 10.80; -6.73 0.71 11.79; -8.58 2.31 12.75; -6.09 2.31 13.77; -7.96 0.71 14.78; -5.44 3.90 15.64; -7.24 2.30 16.57; -4.30 0.71 6.00; -1.78 0.71 6.93; -3.61 5.49 7.82; -5.50 0.72 8.81; -3.00 0.71 9.83; -4.86 5.49 10.79; -2.39 5.49 11.79; -4.24 0.71 12.75; -1.76 0.71 13.77; -3.62 5.49 14.78; -1.11 2.31 15.64; -2.93 0.72 16.60"}, "run_times": ["structure search with the learned potential PET-MAD and D3 (176 atoms): 339 s on 16 vCPUs (AMD EPYC).", "r²SCAN+rVV10 relaxation of the stack in our DFT code (176 atoms): 833 s on 32 vCPUs (AMD EPYC).", "r²SCAN+rVV10 gating of the stack with frozen ions in our DFT code (176 atoms): 973 s on 16 vCPUs (AMD EPYC).", "r²SCAN+rVV10 gating of the stack with relaxed ions in our DFT code (176 atoms): 2,550 s on 32 vCPUs (AMD EPYC).", "r²SCAN+rVV10 dielectric response of the bulk crystal in our DFT code (16 atoms): 50 s on 16 vCPUs (AMD EPYC)."]}